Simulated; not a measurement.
{"formula": "La4BiSeS2", "space_group": "P2/m", "property": "Bader charges", "method": {"name": "r²SCAN+rVV10, with Bader's analysis of the density", "program": "our DFT code", "known_error": "In our tests on over 100 crystals, our DFT code's and VASP's mean charges of an element differed by 0.01 e in the median, and by about 0.3 e at most, in perchlorates, where our DFT code's match a calculation with all the electrons."}, "notes": ["Sites are numbered by element in the order of the structure's list, and are given only where an element's atoms differ by 0.05 e or more.", "A Bader charge is not an oxidation state: in a salt it's usually smaller, and in an alloy it also counts how the atoms share the space.", "Our own script averages the atoms' charges, and gives any maximum of the density on a bond between two like atoms of a non-metal or metalloid to those atoms.", "Electrons between the atoms, as in an electride, count as an atom's unless the density has a maximum there.", "The values leave out spin–orbit coupling."], "structure": {"cell": {"a": 7.461, "b": 4.31, "c": 7.544, "beta": 109.28}, "sites": [["La", "2m", 0.2512, 0, 0.729], ["La", "2n", 0.2678, 0.5, 0.2776], ["Bi", "1a", 0, 0, 0], ["Se", "1e", 0.5, 0.5, 0], ["S", "1f", 0, 0.5, 0.5], ["S", "1g", 0.5, 0, 0.5]], "relaxed_in": "r²SCAN+rVV10", "starting_structure": "a calculated one from the Alexandria database"}, "values": {"mean_charges_e": {"La": 1.55, "Bi": -1.57, "Se": -1.45, "S": -1.59}, "charges_of_unlike_sites_e": {"La1": 1.58, "La2": 1.52, "S1": -1.56, "S2": -1.63}, "mean_basin_volumes_Å3": {"La": 23.6, "Bi": 42.4, "Se": 34.1, "S": 29.1}}, "ground_state": {"method": "r²SCAN+rVV10", "program": "our DFT code", "energy_above_hull_meV_per_atom": 44, "magnetic_order": "none"}, "run_times": {"this_property": ["Our DFT code, r²SCAN+rVV10 single point with Bader charges (8 atoms, 384 k-points): 17 s on 16 vCPUs (AMD EPYC)."]}}